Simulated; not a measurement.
{"series": "β-hydride elimination, as the site changes (reaction: C₂H₅* → H* + C₂H₄(g); crystal: GaAs; face: (001)-β2(2×4); cover of the other sites: none; other atom's group: nothing)", "what_changes": "the site", "about": "These values are gathered from the members' own records, and the series may have further members that aren't given here. A pair of members is compared in the methods that have both. The methods disagree on it if two put it in opposite orders, each by more than any stated margin, and it's otherwise too close to tell if one is within that margin. Signs are counted likewise. A percentage is null where the mean size is within the margin. Agreement between methods doesn't show that they're right.", "quantities": [{"quantity": "the largest rise on the whole way from the reactants to the products, any desorption included, in eV", "methods_and_checks": ["Plane-wave PAW DFT on slabs in the DFT code, with no zero-point terms. A learned potential proposed the structures, r²SCAN+rVV10 converged them, and any other method is a single point on those. Too few measurements were found to check this sort of step. Against 2 barriers to ethylene's leaving from ethyl groups on Si(001), with and without Ge, with zero-point terms added and the lowest of our mechanisms for each, r²SCAN+rVV10 was off by 0.06 eV on average (3% of their mean size), and too high in 1. On the same structures the error was 0.17 eV (9%) in HSE06-D3(BJ), 0.16 eV (8%) in rev-vdW-DF2, 0.59 eV (31%) in RPBE. Both references rest on desorption peaks with an assumed prefactor, and are uncertain by about 15%. RPBE has no dispersion term, so can put a state that dispersion binds, as it does a large adsorbed molecule, far too high. The methods' agreement is therefore also counted without it."], "members": [{"member": "at a threefold atom at the trench's edge and the dimer atom that it bears (Ga–C₂H₅ and bare As)", "r²SCAN+rVV10": 1.64, "HSE06-D3(BJ)": 1.72, "rev-vdW-DF2": 1.52, "RPBE": 1.51}, {"member": "at the two atoms of one dimer (As–C₂H₅ and bare As)", "note": "Its own record lists a doubt. One of its bonds parts where no saddle was located, so its value may be too low.", "r²SCAN+rVV10": 1.62, "HSE06-D3(BJ)": 1.7, "rev-vdW-DF2": 1.69, "RPBE": 1.74}], "agreement": {"margin": 0.03, "all methods but RPBE": {"on_each_member's_sign": {"agree": 2, "disagree": 0}, "on_each_pair's_order": {"agree": 0, "disagree": 0, "too_close_to_tell": 1}}, "all methods": {"on_each_member's_sign": {"agree": 2, "disagree": 0}, "on_each_pair's_order": {"agree": 0, "disagree": 0, "too_close_to_tell": 1}}, "HSE06-D3(BJ) against r²SCAN+rVV10": {"on_each_member's_sign": {"agree": 2, "disagree": 0}, "on_each_pair's_order": {"agree": 0, "disagree": 0, "too_close_to_tell": 1}, "mean_difference": 0.08, "mean_absolute_difference_as_percent_of_the_mean_size": 4.9, "mean_absolute_difference_in_changes_between_members_as_percent_of_their_mean_size": null}, "rev-vdW-DF2 against r²SCAN+rVV10": {"on_each_member's_sign": {"agree": 2, "disagree": 0}, "on_each_pair's_order": {"agree": 0, "disagree": 0, "too_close_to_tell": 1}, "mean_difference": -0.025, "mean_absolute_difference_as_percent_of_the_mean_size": 5.8, "mean_absolute_difference_in_changes_between_members_as_percent_of_their_mean_size": null}, "RPBE against r²SCAN+rVV10": {"on_each_member's_sign": {"agree": 2, "disagree": 0}, "on_each_pair's_order": {"agree": 0, "disagree": 0, "too_close_to_tell": 1}, "mean_difference": -0.005, "mean_absolute_difference_as_percent_of_the_mean_size": 7.7, "mean_absolute_difference_in_changes_between_members_as_percent_of_their_mean_size": null}}}, {"quantity": "the reaction energy, in eV", "methods_and_checks": ["Plane-wave PAW DFT on slabs in the DFT code, with no zero-point terms. A learned potential proposed the structures, r²SCAN+rVV10 converged them, and any other method is a single point on those. Too few measurements were found to check this sort of step. Against 2 barriers to ethylene's leaving from ethyl groups on Si(001), with and without Ge, with zero-point terms added and the lowest of our mechanisms for each, r²SCAN+rVV10 was off by 0.06 eV on average (3% of their mean size), and too high in 1. On the same structures the error was 0.17 eV (9%) in HSE06-D3(BJ), 0.16 eV (8%) in rev-vdW-DF2, 0.59 eV (31%) in RPBE. Both references rest on desorption peaks with an assumed prefactor, and are uncertain by about 15%. RPBE has no dispersion term, so can put a state that dispersion binds, as it does a large adsorbed molecule, far too high. The methods' agreement is therefore also counted without it."], "members": [{"member": "at a threefold atom at the trench's edge and the dimer atom that it bears (Ga–C₂H₅ and bare As)", "r²SCAN+rVV10": 1.64, "HSE06-D3(BJ)": 1.72, "rev-vdW-DF2": 1.44, "RPBE": 1.05}, {"member": "at the two atoms of one dimer (As–C₂H₅ and bare As)", "note": "Its own record lists a doubt.", "r²SCAN+rVV10": 1.5, "HSE06-D3(BJ)": 1.63, "rev-vdW-DF2": 1.4, "RPBE": 1.06}], "agreement": {"margin": 0.03, "all methods but RPBE": {"on_each_member's_sign": {"agree": 2, "disagree": 0}, "on_each_pair's_order": {"agree": 1, "disagree": 0}}, "all methods": {"on_each_member's_sign": {"agree": 2, "disagree": 0}, "on_each_pair's_order": {"agree": 0, "disagree": 0, "too_close_to_tell": 1}}, "HSE06-D3(BJ) against r²SCAN+rVV10": {"on_each_member's_sign": {"agree": 2, "disagree": 0}, "on_each_pair's_order": {"agree": 1, "disagree": 0}, "mean_difference": 0.105, "mean_absolute_difference_as_percent_of_the_mean_size": 6.7, "mean_absolute_difference_in_changes_between_members_as_percent_of_their_mean_size": 35.7}, "rev-vdW-DF2 against r²SCAN+rVV10": {"on_each_member's_sign": {"agree": 2, "disagree": 0}, "on_each_pair's_order": {"agree": 1, "disagree": 0}, "mean_difference": -0.15, "mean_absolute_difference_as_percent_of_the_mean_size": 9.6, "mean_absolute_difference_in_changes_between_members_as_percent_of_their_mean_size": 71.4}, "RPBE against r²SCAN+rVV10": {"on_each_member's_sign": {"agree": 2, "disagree": 0}, "on_each_pair's_order": {"agree": 0, "disagree": 0, "too_close_to_tell": 1}, "mean_difference": -0.515, "mean_absolute_difference_as_percent_of_the_mean_size": 32.8, "mean_absolute_difference_in_changes_between_members_as_percent_of_their_mean_size": 107.1}}}]}